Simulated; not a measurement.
{"formula": "V2Rh5Pt5", "space_group": "C2/m", "property": "Bader charges", "method": {"name": "r²SCAN, with Bader's analysis of the density", "program": "our DFT code", "known_error": "In our tests on over 100 crystals, our DFT code's and VASP's mean charges of an element differed by 0.01 e in the median, and by about 0.3 e at most, in perchlorates, where our DFT code's match a calculation with all the electrons."}, "notes": ["Sites are numbered by element in the order of the structure's list, and are given only where an element's atoms differ by 0.05 e or more.", "A Bader charge is not an oxidation state: in a salt it's usually smaller, and in an alloy it also counts how the atoms share the space.", "Our own script averages the atoms' charges, and gives any maximum of the density on a bond between two like atoms of a non-metal or metalloid to those atoms.", "Electrons between the atoms, as in an electride, count as an atom's unless the density has a maximum there.", "The values leave out spin–orbit coupling."], "values": {"mean_charges_e": {"V": 1.39, "Rh": -0.07, "Pt": -0.49}, "charges_of_unlike_sites_e": {"Rh1": 0.0, "Rh2": -0.08, "Rh3": -0.1, "Pt1": -0.57, "Pt2": -0.49, "Pt3": -0.44}, "mean_basin_volumes_Å3": {"V": 8.9, "Rh": 14.1, "Pt": 16.3}}, "structure": {"cell": {"a": 11.484, "b": 3.818, "c": 8.62, "beta": 115.89}, "sites": [["V", "4i", 0.0885, 0, 0.7508], ["Rh", "2a", 0, 0, 0], ["Rh", "4i", 0.1653, 0, 0.501], ["Rh", "4i", 0.2606, 0, 0.2555], ["Pt", "2d", 0, 0.5, 0.5], ["Pt", "4i", 0.3334, 0, 0.9986], ["Pt", "4i", 0.4211, 0, 0.7483]], "relaxed_in": "r²SCAN", "starting_structure": "a calculated one from the Alexandria database"}, "ground_state": {"method": "r²SCAN", "program": "our DFT code", "energy_above_hull_meV_per_atom": 10, "magnetic_order": "none"}, "run_times": {"this_property": ["Our DFT code, r²SCAN single point with Bader charges (12 atoms, 525 k-points): 25 s on 16 vCPUs (AMD EPYC)."]}}